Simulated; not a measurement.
{"property": "adsorption energy", "adsorbate": "HNMe2", "adsorbate_name": "dimethylamine", "adsorbate_formula": "C2H7N", "surface": "bare monoclinic ZrO₂(001)", "series": ["Adsorption of HNMe2 on monoclinic ZrO₂(001), changing how the surface is ended"], "definition": "The energy of the slab with one adsorbate, less those of the relaxed clean slab and the free adsorbate, so that a negative one means binding. It has no zero-point, thermal or spin–orbit term.", "method": "Plane-wave PAW DFT, with a dipole correction and Gaussian smearing of 0.01 eV, extrapolated to none. r²SCAN+rVV10 relaxed the slabs at a cutoff of 570 eV with the Γ point. rev-vdW-DF2, RPBE-D3, HSE06-D3 and ωB97M-V are self-consistent single points on those structures, at 510 eV (570 for ωB97M-V). D3 is the dftd3 library's, with zero damping for RPBE and Becke–Johnson damping for HSE06. The free adsorbate is in a box, at Γ, relaxed from a conformer that the learned potential OrbMol chose. The DFT code's cutoffs are the middle of a smooth edge, and its single points have its search for lower electronic states. The slab's runs have no spin, and that with the adsorbate was tested for a magnetic state.", "slab": "The slab was cut from the bulk crystal, with 4 trilayers, of which the lowest is held. Its back is bare and relaxed. Its cell has 64 O and 32 Zr, and one adsorbate on one side, which is 0.93 per nm².", "search": "The learned potential PET-MAD with D3 proposed poses from 80 starts and 48 further moves. DFT took a few steps in 10 trials, and went on to relax 4. The search was for the whole molecule, and didn't look for its reactions, whose products may lie much lower. Starts were put in contact, so a barrier may lie between the gas and a structure here.", "known_errors": "Against 25 measured energies of small molecules on bare MgO, TiO₂ and ZnO, r²SCAN+rVV10 passed our check. It missed them by 0.12 eV on average (20% of their mean), always binding too strongly, and changes between like cases by 0.08 eV (23%). The other methods' errors in the energies were 9% in rev-vdW-DF2, 17% in RPBE-D3, 24% in HSE06-D3 and 19% in ωB97M-V. In 76 adsorptions of molecules on silicon and, less often, its oxide and nitride, mostly weak ones, the mean differences from our values corrected to CCSD(T) were 8% (0.05 eV) for r²SCAN+rVV10, 10% for rev-vdW-DF2, 12% for ωB97M-V, 15% for RPBE-D3 and 17% for HSE06-D3. In 70 random cases, two searches that were at least as thorough as this one differed by over 0.05 eV in five (by up to 1.2 eV, or about 50%), and in a sixth only one of them found a minimum with the molecule whole. So a lower structure is missed in a few per cent or more. In 25 cases, 1.3 to 2 times the area moved the energy by 0.02 eV on average (1%), and 0.19 at most. In 27 cases on nine crystalline faces, a slab half as thick again moved it by 0.01 eV on average (1%) and 0.08 at most, but on rutile TiO₂(110) the thickness moved it by up to 0.3 eV (12%).", "notes": ["The energies here count from a higher, metastable form."], "adsorption_energy_eV": {"r²SCAN+rVV10": -1.61, "rev-vdW-DF2": -1.44, "RPBE-D3": -1.33, "HSE06-D3": -1.62, "ωB97M-V": -1.65}, "agreement": "The 5 functionals agree on the sign. They span 0.32 eV, or 20% of r²SCAN+rVV10's value.", "log10_of_the_desorption_rate_per_s": {"about": "Only an estimate, which takes the binding energy for the barrier. Its prefactor of 1e16 per second is assumed, and could be off by two or three powers of ten. Each 0.1 eV of error in the energy is about another, and r²SCAN+rVV10 mostly binds too strongly, so the true rate is probably higher, and may lie outside the range. A reaction may come first.", "150 °C": {"r²SCAN+rVV10": -3, "range_over_the_functionals": [-4, 0]}, "300 °C": {"r²SCAN+rVV10": 2, "range_over_the_functionals": [1, 4]}}, "in_r²SCAN+rVV10": {"geometry": {"about": "A bond here is a distance within 0.4 Å of the sum of two covalent radii, or 0.3 Å with H.", "binding": "Its N is bonded to 1 Zr of the surface.", "bonds_to_the_surface": {"adsorbate N (which had bonds to 2 C and 1 H) to surface Zr (which had bonds to 5 O)": {"ang": [2.36], "bond_index_ICOBI": [0.4]}}, "height_of_its_lowest_N_over_the_outermost_O_ang": 1.62, "its_most_changed_bonds_free_and_adsorbed_ang": {"C–N": [[1.452, 1.478], [1.452, 1.47]]}, "angles_free_and_adsorbed_deg": {"at its bonded N": [[109.4, 109.4, 112.1], [108.1, 110.4, 111.0]]}, "largest_move_in_the_slab_but_for_H_ang": {"O": 0.21}, "shortest_distance_to_its_periodic_images_ang": 6.6}, "parts_of_the_energy_eV": {"straining_the_slab": 0.26, "straining_the_adsorbate": 0.03, "joining_the_two_in_those_shapes": -1.9}, "rVV10's_term_within_the_whole_eV": -0.29, "bader_charges_e": {"net_on_the_adsorbate's_atoms": 0.1, "at_its_closest_bonds_before_and_after": {"adsorbate N (which had bonds to 2 C and 1 H)": [-1.03, -1.12], "surface Zr (which had bonds to 5 O)": [2.61, 2.62]}}, "dipole_of_the_free_adsorbate_debye": 0.97, "shift_of_the_vacuum_level_on_adsorption_eV": -0.93, "other_relaxed_structures": [{"binding": "Its N is bonded to 1 Zr of the surface.", "closest_bonds": ["adsorbate N (which had bonds to 2 C and 1 H) to surface Zr (which had bonds to 5 O), 2.36 Å"], "energy_from_the_same_zero_eV": -1.58}], "structure": {"about": "In Å, from the slab's nearest atom, with z along the outward normal.", "cell_ang": [[10.255, 0.0, 0.0], [0.0, 10.464, 0.0], [0.0, 0.0, 31.0]], "adsorbate": ["C -3.12 0.59 2.56", "N -1.85 0.65 1.82", "C -0.93 1.63 2.44", "H -3.75 -0.21 2.16", "H -2.95 0.42 3.62", "H -3.64 1.54 2.41", "H -1.39 -0.26 1.83", "H 0.03 1.61 1.91", "H -0.75 1.39 3.49", "H -1.38 2.62 2.37"], "nearest_atoms_of_the_slab": ["O 0.00 0.00 0.00", "Zr -1.71 1.30 -0.45", "O -2.97 2.71 0.33", "O -5.32 0.04 0.08", "O 2.16 2.59 0.35", "O -2.92 -2.60 0.36", "Zr -4.11 -1.33 -0.77", "O -0.46 2.60 -1.29", "O -2.53 -0.19 -1.61", "Zr 0.98 3.90 -0.74", "O -0.22 5.26 0.11", "Zr 1.09 -1.40 -0.82"]}}, "orbital_levels_from_the_vacuum_eV": {"about": "A thin slab's edges differ from a thick crystal's, and may be those of either face. An empty level within 1.2 eV of the vacuum is left out.", "r²SCAN+rVV10": {"clean_slab_over_the_whole_zone": {"highest_filled": -7.34, "lowest_empty": -3.36}, "free_adsorbate": {"highest_filled": -5.28}, "with_the_adsorbate_on_the_mesh": {"highest_filled": -6.42, "lowest_empty": -2.43, "shares_of_those_on_the_adsorbate": [0.0, 0.0]}}, "HSE06": {"clean_slab_over_the_whole_zone": {"highest_filled": -8.05, "lowest_empty": -2.99}, "free_adsorbate": {"highest_filled": -6.07}, "with_the_adsorbate_on_the_mesh": {"highest_filled": -7.13, "lowest_empty": -2.06, "shares_of_those_on_the_adsorbate": [0.0, 0.0]}}}, "runs_below": "They are those on the slab with its adsorbate, and any that ran out of memory. The references' had like inputs, and are left out with their warnings. The first steps were stopped after six on purpose, which the DFT code can call a failure.", "run_times": ["search for poses with the learned potential PET-MAD-S 1.6.0 and D3 (106 atoms): 1,376 s on 16 vCPUs (AMD EPYC).", "r²SCAN+rVV10 first steps from several poses in the DFT code, 3 runs (106 atoms): 243 to 359 s each on 8 vCPUs (AMD EPYC, Intel Xeon).", "r²SCAN+rVV10 relaxation, 3 runs (106 atoms): 26 to 489 s each on 8 vCPUs (AMD EPYC, Intel Xeon).", "r²SCAN+rVV10 single point, 2 runs (106 atoms): 223 to 250 s each on 8 vCPUs (AMD EPYC, Intel Xeon).", "rev-vdW-DF2 and RPBE single points (106 atoms): 43 s on 8 vCPUs (AMD EPYC).", "HSE06 single point (106 atoms): 655 s on 8 vCPUs (Intel Xeon).", "ωB97M-V single point (106 atoms): 2,421 s on 8 vCPUs (Intel Xeon)."]}